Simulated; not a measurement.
{"formula": "V3MoRu2", "space_group": "P4/mmm", "property": "magnetic moments under pressure", "method": {"name": "r²SCAN, from cells of slightly less and more volume with the shape and atoms relaxed, at 0 K", "program": "dft", "known_error": "In our tests of r²SCAN on three strongly magnetic metals, the net moment's fall with pressure was within 12% of the measured one in two of them, but three times too small in YFe₂, and in 29 crystals whose d ln m/d ln V was 1 or more, another meta-GGA found no magnetic order in half, and typically differed by a factor of two in the rest."}, "notes": ["The remaining notes are on the crystal's structure and ground state.", "r²SCAN can give a metal moments that are too large, or that the real one lacks, and can choose the wrong order."], "caution": "The crystal's structure or ground state is in some doubt; see the notes after the results.", "structure": {"cell": {"a": 3.008, "c": 9.067}, "sites": [["V", "1a", 0, 0, 0], ["V", "2g", 0, 0, 0.3351], ["Mo", "1d", 0.5, 0.5, 0.5], ["Ru", "2h", 0.5, 0.5, 0.1653]], "relaxed_in": "r²SCAN", "starting_structure": "a calculated one from the Alexandria database"}, "values": {"log_moment_slope_with_log_volume": 6.82, "hydrostatic_bulk_modulus_GPa": 253}, "ground_state": {"method": "r²SCAN", "program": "dft", "energy_above_hull_meV_per_atom": 23, "magnetic_order": "ferromagnetic"}, "notes_on_the_results": {"notes": ["With 2% less and more volume (steps of 0.02 in ln V), and the shape and atoms relaxed, in the same magnetic order, the pressure changes by +5.30 and −4.84 GPa, which is a bulk modulus of 253 GPa. Each 1% of volume changes a by 0.33% and c by 0.34%.", "The integral of the spin density's size, which is 0.22 μB per atom, changes by −12.90% when squeezed and by +14.38% when stretched, so d ln m/d ln V is 6.82. The net moment changes by −0.050 and +0.050 μB per formula unit.", "The remaining notes are on the crystal's structure and ground state.", "Another structure of this formula, one from Alexandria in space group Cmmm, lies 17 meV per atom below the crystal."]}, "run_times": {"this_property": ["r²SCAN relaxation in a fixed cell, 5 runs (6 atoms, 1,024 k-points, spin-polarised): from 16 s (2 steps) to 36 s (4 steps) on 16 vCPUs (Intel Xeon), summing to 2.0 min."]}}